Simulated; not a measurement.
{"formula": "CuZn3O(PO4)2", "space_group": "C2/m", "property": "electric field gradients and quadrupole couplings", "method": {"name": "r²SCAN", "program": "dft", "known_error": "In our tests on 74 crystals, none a known magnet or with a U, 83 quadrupole couplings lay typically 10% from the measured ones, but small ones can be far off, and in four salts with nearly degenerate d orbitals Fe's Mössbauer splittings were mostly 1.6 to 3 times too large."}, "notes": ["The gradients are for atoms at rest. Vzz is the tensor's principal value of largest size. A coupling is the size of eQVzz/h, for the isotope's tabulated quadrupole moment Q (Stone, IAEA, INDC(NDS)-0833, 2021). A site's number counts its element's sites in the structure's order.", "The gradients are those of the magnetic state, whose order, uneven filling of the orbitals or slight distortion can give a site a gradient or an asymmetry that the structure's symmetry forbids. Where it makes a site's atoms differ, the largest is given. An NQR line leaves out the hyperfine field of that order, which would split it.", "The remaining notes are on the crystal's structure and ground state.", "r²SCAN can choose the wrong magnetic order, or give one to a crystal that really has none."], "caution": "Some of these results are doubtful; see the notes after them.", "structure": {"cell": {"a": 9.785, "b": 7.999, "c": 9.714, "beta": 119.28}, "sites": [["Cu", "4g", 0, 0.1893, 0], ["Zn", "4i", 0.1529, 0, 0.6111], ["Zn", "8j", 0.0115, 0.3044, 0.3317], ["P", "4i", 0.2415, 0, 0.3576], ["P", "4i", 0.2981, 0, 0.9989], ["O", "4h", 0, 0.179, 0.5], ["O", "4i", 0.1416, 0, 0.0055], ["O", "4i", 0.2666, 0, 0.8307], ["O", "4i", 0.3118, 0, 0.5431], ["O", "4i", 0.3821, 0, 0.3289], ["O", "8j", 0.1022, 0.3426, 0.9159], ["O", "8j", 0.1477, 0.1594, 0.2891]], "relaxed_in": "r²SCAN", "starting_structure": "a calculated one from the Materials Project"}, "values": {"sites": {"Cu": {"Vzz_1e21_V_per_m2": -20.4, "asymmetry": 0.1, "Vzz_axis": "at 79° to its shortest bond (to O)", "isotope": "63Cu", "quadrupole_coupling_size_MHz": 108, "highest_NQR_line_MHz": 54.2}, "Zn1": {"Vzz_1e21_V_per_m2": -3.66, "asymmetry": 0.31, "isotope": "67Zn", "quadrupole_coupling_size_MHz": 10.8, "highest_NQR_line_MHz": 3.18}, "Zn2": {"Vzz_1e21_V_per_m2": 9.6, "asymmetry": 0.24, "isotope": "67Zn", "quadrupole_coupling_size_MHz": 28.3, "highest_NQR_line_MHz": 8.4}, "P1": {"Vzz_1e21_V_per_m2": 2.69, "asymmetry": 0.42}, "P2": {"Vzz_1e21_V_per_m2": -0.98, "asymmetry": 0.1}, "O1": {"Vzz_1e21_V_per_m2": 3.03, "asymmetry": 0.99, "isotope": "17O", "quadrupole_coupling_size_MHz": 1.87, "highest_NQR_line_MHz": 0.497}, "O2": {"Vzz_1e21_V_per_m2": 10.3, "asymmetry": 0.89, "isotope": "17O", "quadrupole_coupling_size_MHz": 6.4, "highest_NQR_line_MHz": 1.72}, "O3": {"Vzz_1e21_V_per_m2": 10.9, "asymmetry": 0.01, "isotope": "17O", "quadrupole_coupling_size_MHz": 6.77, "highest_NQR_line_MHz": 2.03}, "O4": {"Vzz_1e21_V_per_m2": 7.85, "asymmetry": 0.28, "isotope": "17O", "quadrupole_coupling_size_MHz": 4.86, "highest_NQR_line_MHz": 1.44}, "O5": {"Vzz_1e21_V_per_m2": 9.25, "asymmetry": 0.78, "isotope": "17O", "quadrupole_coupling_size_MHz": 5.73, "highest_NQR_line_MHz": 1.57}, "O6": {"Vzz_1e21_V_per_m2": 9.39, "asymmetry": 0.97, "isotope": "17O", "quadrupole_coupling_size_MHz": 5.81, "highest_NQR_line_MHz": 1.55}, "O7": {"Vzz_1e21_V_per_m2": 9.33, "asymmetry": 0.33, "isotope": "17O", "quadrupole_coupling_size_MHz": 5.78, "highest_NQR_line_MHz": 1.7}}}, "ground_state": {"method": "r²SCAN", "program": "dft", "energy_above_hull_meV_per_atom": 36, "magnetic_order": "antiferromagnetic"}, "notes_on_the_results": {"notes": ["By Löwdin's projections, Cu's d orbitals hold 9.25 electrons, and dxy + dx²−y² − (dxz + dyz)/2 − dz² is −0.68, with z along the axis of Vzz. These counts move charge from anions to cations, so they compare only between sites with like neighbours, and to about 0.03 electron. A positive imbalance makes Vzz more positive, but uneven p orbitals, which aren't counted, often outweigh it.", "Where the asymmetry is near 1, Vzz's sign and axis say little.", "The remaining notes are on the crystal's structure and ground state.", "Without a U, the gap in r²SCAN of a compound with moments on an open d shell can be several times too narrow."]}, "run_times": {"this_property": ["r²SCAN single point with electric field gradients (60 atoms, 64 k-points, spin-polarised): 51 s on 16 vCPUs (AMD EPYC).", "r²SCAN single point (60 atoms, 64 k-points, spin-polarised): 83 s on 16 vCPUs (AMD EPYC).", "Together these used 36 vCPU-minutes."]}}